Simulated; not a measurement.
{"property": "adsorption energy", "adsorbate": "SiBr4", "adsorbate_name": "silicon tetrabromide", "adsorbate_formula": "Br4Si", "surface": "Ru(0001), with a quarter layer of O in hcp hollows (2×2)", "series": ["Adsorption of the compounds SiX4 on Ru(0001), with a quarter layer of O in hcp hollows (2×2), changing the ligands", "Adsorption of the compounds MBr4 on Ru(0001), with a quarter layer of O in hcp hollows (2×2), changing the central atom M", "Adsorption of SiBr4 on the metals, nitrides and oxides that meet in selective deposition, changing the surface", "Adsorption of SiBr4 on Ru(0001), changing how the surface is ended"], "definition": "The energy of the slab with one adsorbate, less those of the relaxed clean slab and the free adsorbate, so that a negative one means binding. It has no zero-point, thermal or spin–orbit term.", "method": "Plane-wave PAW DFT, with a dipole correction and Gaussian smearing of 0.2 eV, extrapolated to none. r²SCAN+rVV10 relaxed the slabs at a cutoff of 570 eV with a shifted 2×2 mesh, and their energies are single points with a shifted 3×3 mesh. rev-vdW-DF2 and vdW-DF2 each relaxed the lowest structure and its references again, with no search of its own (so a looser form may be lower in it) and with the slab scaled to its own lattice, at 510 eV (570 for vdW-DF2). The free adsorbate is in a box, at Γ with 0.01 eV of smearing. The DFT code's cutoffs are the middle of a smooth edge, and its single points have its search for lower electronic states. The slab's runs have no spin.", "slab": "The slab was cut from the bulk crystal, with 4 atomic layers. The lowest 2 are held at the bulk's places. Its cell has 64 Ru and 4 O, and one adsorbate on one side, which is 0.99 per nm².", "search": "The learned potential PET-MAD with D3 and another learned potential proposed poses from 208 starts and 48 further moves. DFT took a few steps in 16 trials, and went on to relax 3. The search was for the whole molecule, and didn't look for its reactions, whose products may lie much lower. Starts were put in contact, so a barrier may lie between the gas and a structure here.", "known_errors": "This sort of face wasn't checked against measurements. On others r²SCAN+rVV10 mostly bound small adsorbates too strongly, with mean errors of 23% for atoms, radicals and CO on bare metals, 31% for other molecules there and 41% on bare conducting compounds. Against the RPA on its own structures, on Cu, Ru, Mo and TiN, r²SCAN+rVV10 bound molecules more strongly by 0.42 eV on average (44%, in 38 cases), and atoms and radicals by 0.45 eV (12%, in 17). rev-vdW-DF2 did so by 21% and 13%. In 70 random cases, two searches that were at least as thorough as this one differed by over 0.05 eV in five (by up to 1.2 eV, or about 50%), and in a sixth only one of them found a minimum with the molecule whole. So a lower structure is missed in a few per cent or more. In 25 cases, 1.3 to 2 times the area moved the energy by 0.02 eV on average (1%), and 0.19 at most. On ten metallic faces two more held layers moved CO's and O's energies by 0.06 eV on average (2%), and by 0.13 at most.", "adsorption_energy_eV": {"r²SCAN+rVV10": -1.89, "rev-vdW-DF2": -1.57, "vdW-DF2": -0.95}, "agreement": "The 3 functionals agree on the sign. They span 0.94 eV, or 50% of r²SCAN+rVV10's value.", "lower_product_from_another_start": {"about": "So in r²SCAN+rVV10 the whole adsorbate is at best metastable. The barrier to this wasn't calculated and may be high, and other products may lie lower.", "binding": "It is split into Br2Si (bonded to the surface's O and Ru) and 2 × Br (bonded to the surface's Ru). Within the adsorbate 2 Br–Si bonds opened. Within the slab 2 Ru–O bonds opened.", "energy_from_the_same_zero_eV": {"r²SCAN+rVV10": -4.04, "rev-vdW-DF2": -3.69, "vdW-DF2": -2.48}}, "log10_of_the_desorption_rate_per_s": {"about": "Only an estimate, which takes the binding energy for the barrier. Its prefactor of 1e16 per second is assumed, and could be off by two or three powers of ten. Each 0.1 eV of error in the energy is about another, and r²SCAN+rVV10 mostly binds too strongly, so the true rate is probably higher, and may lie outside the range. A reaction may come first.", "150 °C": {"r²SCAN+rVV10": -7, "range_over_the_functionals": [-7, 5]}, "300 °C": {"r²SCAN+rVV10": -1, "range_over_the_functionals": [-1, 8]}}, "in_r²SCAN+rVV10": {"geometry": {"about": "A bond here is a distance within 0.4 Å of the sum of two covalent radii, or 0.3 Å with H.", "binding": "Its Si is bonded to 1 O of the surface; 3 of its Br are each bonded to 1 Ru of the surface.", "bonds_to_the_surface": {"adsorbate Si (which had bonds to 4 Br) to surface O (which had bonds to 3 Ru)": {"ang": [1.67], "bond_index_ICOBI": [0.65]}, "adsorbate Br (which had bonds to 1 Si) to surface Ru": {"ang": [2.78, 2.78, 2.78], "bond_index_ICOBI": [0.23, 0.23, 0.23]}}, "height_of_its_lowest_Br_over_the_outermost_O_ang": 1.53, "its_most_changed_bonds_free_and_adsorbed_ang": {"Br–Si": [[2.194, 2.433], [2.194, 2.432], [2.194, 2.431], [2.194, 2.237]]}, "largest_move_in_the_slab_but_for_H_ang": {"Ru": 0.09}, "shortest_distance_to_its_periodic_images_ang": 6.58}, "parts_of_the_energy_eV": {"straining_the_slab": 0.42, "straining_the_adsorbate": 1.92, "joining_the_two_in_those_shapes": -4.23}, "rVV10's_term_within_the_whole_eV": -0.81, "bader_charges_e": {"net_on_the_adsorbate's_atoms": 0.34, "at_its_closest_bonds_before_and_after": {"adsorbate Si (which had bonds to 4 Br)": [2.72, 2.58], "surface O (which had bonds to 3 Ru)": [-0.93, -1.39], "adsorbate Br (which had bonds to 1 Si)": [-0.68, -0.54], "surface Ru": [-0.01, 0.04]}}, "dipole_of_the_free_adsorbate_debye": 0.01, "work_function_clean_and_covered_eV": [5.29, 5.03], "d_band_centre_of_the_clean_site_from_the_fermi_level_eV": {"Ru": -1.64}, "vibrations": {"about": "Harmonic and unscaled. The slab is fixed but for atoms bonded to the adsorbate (unless 6.5 or more times as heavy as their partner), so some modes are partly the slab's. The zero-point change is with all of it fixed. The adsorbed list has only modes with over 12% of their kinetic energy on the adsorbate, so it may lack the Si–O stretching against the surface, in which mostly the slab's lighter atom moves. Modes against the surface are rough, and those under 100 cm⁻¹ aren't listed.", "free_per_cm": [489, 486, 486, 244, 134, 134, 134], "adsorbed_per_cm": [781, 441, 275, 274, 182, 174, 142, 122, 122, 113, 112], "change_of_zero_point_energy_on_adsorption_eV": 0.0}, "other_relaxed_structures": [{"binding": "1 of its Br is bonded to 1 Ru of the surface.", "closest_bonds": ["adsorbate Br (which had bonds to 1 Si) to surface Ru, 2.67 Å"], "energy_from_the_same_zero_eV": -1.03}], "structure": {"about": "In Å, from the slab's nearest atom, with z along the outward normal.", "cell_ang": [[10.788, 0.0, 0.0], [-5.394, 9.343, 0.0], [0.0, 0.0, 28.0]], "adsorbate": ["Si 0.00 0.00 1.67", "Br -0.01 -2.42 1.49", "Br 2.10 1.22 1.49", "Br -2.10 1.21 1.49", "Br 0.00 0.00 3.90"], "nearest_atoms_of_the_slab": ["O 0.00 0.00 0.00", "Ru -2.66 1.54 -1.21", "Ru 2.65 1.54 -1.21", "Ru 0.00 -3.06 -1.21", "Ru 1.45 -0.84 -1.26", "Ru 0.00 1.68 -1.27", "Ru -1.45 -0.84 -1.27", "O 2.68 4.68 -0.06", "O -2.68 4.68 -0.06", "O -5.39 -0.02 -0.06", "Ru -1.27 3.86 -1.20", "Ru -3.98 -0.83 -1.20", "Ru 1.26 3.86 -1.20", "Ru -2.71 -3.03 -1.20", "Ru 2.70 -3.03 -1.20", "Ru 3.97 -0.83 -1.20"]}}, "as_the_other_functionals_relaxed_it": {"rev-vdW-DF2": {"lattice_longer_by_percent": 0.5, "bond_from_its_Si_to_O_ang": 1.69}, "vdW-DF2": {"lattice_longer_by_percent": 3.6, "bond_from_its_Si_to_O_ang": 1.7}}, "orbital_levels_from_the_vacuum_eV": {"about": "An empty level within 1.2 eV of the vacuum is left out.", "r²SCAN+rVV10": {"free_adsorbate": {"highest_filled": -7.7, "lowest_empty": -2.33}}}, "runs_below": "They are those on the slab with its adsorbate, and any that ran out of memory. The references' had like inputs, and are left out with their warnings. The first steps were stopped after six on purpose, which the DFT code can call a failure.", "run_times": ["relaxations with a learned potential, and not DFT (73 atoms): 11 s on one shared H100.", "search for poses with the learned potential PET-MAD-S 1.6.0 and D3 (73 atoms): 660 s on 16 vCPUs (AMD EPYC).", "r²SCAN+rVV10 first steps from several poses in the DFT code, 5 runs (73 atoms): 335 to 1,715 s each on 8 vCPUs (AMD EPYC, Intel Xeon).", "r²SCAN+rVV10 relaxation (73 atoms): 742 s on 8 vCPUs (Intel Xeon).", "r²SCAN+rVV10 forces at displaced structures, for vibrations, in the DFT code (73 atoms): 3,707 s on 8 vCPUs (AMD EPYC).", "r²SCAN+rVV10 single point, 3 runs (73 atoms): 320 to 559 s each on 8 vCPUs (AMD EPYC, Intel Xeon).", "rev-vdW-DF2 relaxation, 2 runs (73 atoms): 236 to 681 s each on 8 vCPUs (Intel Xeon).", "rev-vdW-DF2 single point, 2 runs (73 atoms): 127 to 319 s each on 8 vCPUs (AMD EPYC, Intel Xeon).", "vdW-DF2 relaxation, 2 runs (73 atoms): 190 to 210 s each on 8 vCPUs (AMD EPYC, Intel Xeon).", "vdW-DF2 single point, 2 runs (73 atoms): 125 to 447 s each on 8 vCPUs (AMD EPYC, Intel Xeon)."]}